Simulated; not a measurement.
{"formula": "Tl2TiCl4F2", "space_group": "C2/m", "property": "relaxed structure and formation energy", "method": {"name": "r²SCAN+rVV10", "program": "our DFT code"}, "notes": ["A learned potential took the relaxation's first steps, and DFT finished it. No distortion of lower symmetry was looked for, except any that an order of spins or orbitals brings, so the crystal may be unstable against one.", "The values with spin–orbit coupling rest on a further run, with no atom moved. All the others leave it out. In our tests on six compounds, our DFT code and VASP differed by 0.01 eV per atom on average in the coupling's effect on the formation energy.", "The hull is built from a list of measured and predicted phases of these elements, in the same method. Most of those were relaxed by a learned potential and then loosely by DFT, which in a few left the potential's cell as it was.", "In our tests the cohesive energies of 22 transition metals missed by 0.4 eV per atom on average, and a compound carries its elements' errors in proportion.", "Without spin–orbit coupling, which lowers free atoms of Tl, Pb, Bi and Po, the cohesive energy is too high.", "Our list of phases has no other structure of this formula, so none was compared.", "The gap of a halide in r²SCAN+rVV10 is typically 25 to 35% too narrow, by our tests."], "values": {"formation_energy_eV_per_atom": -2.116, "energy_above_hull_meV_per_atom": 13, "cohesive_energy_eV_per_atom": 3.97, "band_gap_eV": 2.17, "gap_is_direct": false, "least_direct_gap_eV": 2.37, "density_g_per_cm3": 5.24, "volume_Å3_per_atom": 22.39, "magnetic_order": "none", "formation_energy_with_spin_orbit_eV_per_atom": -2.073, "band_gap_with_spin_orbit_eV": 2.15, "least_direct_gap_with_spin_orbit_eV": 2.35, "dimensions_of_bonding": 3, "is_polar": false, "nearest_neighbours_Å": {"Ti–F": 1.83, "Ti–Cl": 2.37, "Tl–F": 2.91}, "neighbours": {"Tl": "3 F (1 at 2.91 and 2 at 3.47 Å) and 8 Cl at 3.19 to 3.38 Å [1 more F at 4.09 Å]", "Ti": "2 F at 1.83 Å (180° apart) and 4 Cl at 2.37 Å [TiF₂Cl₄ octahedron]", "Cl": "1 Ti at 2.37 Å and 2 Tl at 3.19 and 3.27 Å", "F": "1 Ti at 1.83 Å and 3 Tl (1 at 2.91 and 2 at 3.47 Å)"}, "lowest_mixture_of_other_formulas": [{"formula": "Tl2TiCl6", "space_group": "Fm-3m", "share_of_atoms": 0.556, "formation_energy_eV_per_atom": -1.675, "structure_is_from": "our own calculations"}, {"formula": "TlTi2F9", "space_group": "C2/c", "share_of_atoms": 0.296, "formation_energy_eV_per_atom": -3.438, "structure_is_from": "our own calculations"}, {"formula": "TlCl", "space_group": "Pm-3m", "share_of_atoms": 0.148, "formation_energy_eV_per_atom": -1.214, "structure_is_from": "the Materials Project"}], "energy_above_that_mixture_meV_per_atom": 13}, "structure": {"cell": {"a": 10.909, "b": 6.882, "c": 5.45, "beta": 99.96}, "sites": [["Tl", "4i", 0.3314, 0, 0.6883], ["Ti", "2a", 0, 0, 0], ["Cl", "8j", 0.0995, 0.2454, 0.8007], ["F", "4i", 0.132, 0, 0.2586]], "relaxed_in": "r²SCAN+rVV10", "before_relaxation": {"source": "a calculated one from the Alexandria database", "space_group": "C2/m", "cell": {"a": 11.315, "b": 7.103, "c": 5.696, "beta": 99.65}, "sites": [["Tl", "4i", 0.3265, 0, 0.7148], ["Ti", "2a", 0, 0, 0], ["Cl", "8j", 0.097, 0.2408, 0.8079], ["F", "4i", 0.1276, 0, 0.2497]]}}, "notes_on_the_results": {"notes": ["Through its 8 Cl and 3 F, Tl shares faces with 4 Tl and 2 Ti, edges with 4 Tl and 1 Ti, and corners with 6 Tl and 3 Ti. Through its 4 Cl and 2 F, Ti shares faces with 4 Tl, edges with 2 Tl, and corners with 6 Tl.", "The formation energy is relative to hcp Tl, ω-Ti (lower in r²SCAN+rVV10 than its usual form), Cl₂ molecules and F₂ molecules.", "No moments survive from a start with parallel spins.", "The band gap is indirect, from the zone-boundary point k = (1, 0, 0) to Γ. The least direct gap lies at the zone-boundary point k = (1, 0, 0). Here k is in the reciprocal axes of the conventional cell."], "on_the_method": {"known_error": "On compounds with a large volume per atom in our tests, it missed measured formation enthalpies by 0.06 eV per atom and volumes by 1.7% on average. Its competing phases and elements may have used any of our builds. Put on one zero, their energies agreed within 0.13 meV per atom in nine of ten, but about one magnetic run in fifty ended in another state."}}, "run_times": {"relaxation_and_ground_state": ["The learned potential PET-MAD, first guess at the structure, which DFT may not use (9 atoms): 12 s on 4 vCPUs (AMD EPYC).", "Our DFT code, r²SCAN+rVV10 single point, 2 runs (9 atoms): 7 s (48 k-points, spin-polarised) and 10 s (30 k-points) on 4 vCPUs.", "Our DFT code, r²SCAN+rVV10 relaxation, 2 runs (9 atoms): 5 s (216 k-points, 2 steps) and 9 s (48 k-points, 6 steps) on 16 vCPUs.", "Our DFT code, r²SCAN+rVV10 single point with band energies (9 atoms, 50 k-points, bands at 89 k-points): 8 s on 16 vCPUs (Intel Xeon).", "Our DFT code, r²SCAN+rVV10 single point with band energies (9 atoms, 50 k-points, bands at 59 k-points): 8 s on 4 vCPUs (AMD EPYC).", "Our DFT code, r²SCAN+rVV10+SOC single point with band energies (9 atoms, 30 k-points, bands at 11 k-points): 9 s on 16 vCPUs (Intel Xeon).", "Together these used 11 vCPU-minutes."]}}